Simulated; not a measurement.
{"formula": "Sn2Te2Se", "space_group": "R-3m", "property": "electric field gradients and quadrupole couplings", "method": {"name": "r²SCAN+rVV10", "program": "our DFT code", "known_error": "In our tests on 74 crystals, 83 quadrupole couplings of various elements lay typically 10% from the measured ones, and within 25% four times in five, though small ones can be far off."}, "notes": ["The gradients are for atoms at rest. Vzz is the tensor's principal value of largest size.", "Spin–orbit coupling is left out, which can move the gradients at and beside Sn and Te. In our tests it moved some heavy elements' by next to nothing, and Bi's in Bi₂Se₃ by over half."], "caution": "Some of these results are doubtful; see the notes after them.", "structure": {"cell": {"a": 4.171, "c": 29.646}, "sites": [["Sn", "6c", 0, 0, 0.3924], ["Te", "6c", 0, 0, 0.2178], ["Se", "3a", 0, 0, 0]], "relaxed_in": "r²SCAN+rVV10", "starting_structure": "a calculated one from the Alexandria database"}, "values": {"sites": {"Sn": {"Vzz_1e21_V_per_m2": 0.5, "asymmetry": 0.0}, "Te": {"Vzz_1e21_V_per_m2": null}, "Se": {"Vzz_1e21_V_per_m2": -5.11, "asymmetry": 0.0, "Vzz_axis": "along c"}}}, "ground_state": {"method": "r²SCAN+rVV10", "program": "our DFT code", "energy_above_hull_meV_per_atom": 13, "magnetic_order": "none"}, "repeats": [{"of": "a calculation of field gradients", "report": ["Where the record gives no value, any figure that this repeat has for it isn't a value either.", "Electric field gradients at Se, by VASP in r²SCAN+rVV10, for the crystal at rest. Vzz is the tensor's principal value of largest size, in 10²¹ V/m², and η its asymmetry. Every atom is held where it was in our DFT code's calculation of the field gradients.", "Se: Vzz = −5.01 along c and η = 0.", "Vzz at other sites: Sn +0.56, Te −0.90. Vzz at Te is unsure, since it changes much with the k-points.", "Spin–orbit coupling is left out, which can move the gradients at and beside Sn and Te.", "In our tests in r²SCAN, gradients of over 10²¹ V/m² differed between the two codes by 2.5% in the median, and by 14% or more at one site in ten.", "The number of sites follows from the structure, which the repeat holds, so it isn't checked."]}], "notes_on_the_results": {"notes": ["In 10²¹ V/m², Vzz comes out as −1.02 (asymmetry 0.00) at Te. That isn't given as a value, since it changes much with the k-points.", "By Löwdin's projections, Se's p orbital along the axis of Vzz holds 1.51 electrons, and the two across it 1.46 each on average. These counts move charge from anions to cations, so they compare only between sites with like neighbours, and to about 0.03 electron. In our tests an imbalance of under 0.2 electron followed the gradient poorly.", "At Sn, a coarser mesh of k-points may change the gradient by up to a quarter, or by 0.04 × 10²¹ V/m² where it is small."]}, "run_times": {"this_property": ["Our DFT code, r²SCAN+rVV10 single point with electric field gradients (5 atoms, 3,267 k-points): 11 s on 16 vCPUs (AMD EPYC).", "Our DFT code, r²SCAN+rVV10 single point with electric field gradients (5 atoms, 1,350 k-points): 17 s on 4 vCPUs (AMD EPYC).", "Our DFT code, r²SCAN+rVV10 single point (5 atoms, 722 k-points): 18 s on 4 vCPUs (AMD EPYC).", "Together these used 5.3 vCPU-minutes."]}}